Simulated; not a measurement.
{"formula": "Sr2AcSbO6", "space_group": "P2_1/c", "property": "relaxed structure and formation energy", "method": {"name": "r²SCAN", "program": "dft", "known_error": "On oxides and halides in our tests, it missed measured formation enthalpies by 0.07 eV per atom and volumes by 1% on average."}, "notes": ["A learned potential took the relaxation's first steps, and DFT finished it. No distortion of lower symmetry was looked for, except any that an order of spins or orbitals brings, so the crystal may be unstable against one.", "The values with spin–orbit coupling rest on a further run, with no atom moved. All the others leave it out.", "The hull is built from a list of measured and predicted phases of these elements, in the same method. Most of those were relaxed by a learned potential and then loosely by DFT, which in a few left the potential's cell as it was.", "A label such as O1 counts that element's sites, in the structure's order.", "The formation energy is relative to fcc Sr (ferromagnetic in r²SCAN, unlike the real metal; the moments lower that metal by about 8 meV per Sr atom), fcc Ac, rhombohedral Sb and O₂ molecules.", "Actinium has no stable isotope, so this crystal is radioactive.", "The gap in r²SCAN is typically 20 to 30% too narrow, by our tests."], "values": {"formation_energy_eV_per_atom": -2.806, "energy_above_hull_meV_per_atom": 15, "cohesive_energy_eV_per_atom": 5.48, "band_gap_eV": 4.06, "gap_is_direct": false, "least_direct_gap_eV": 4.44, "density_g_per_cm3": 6.59, "volume_Å3_per_atom": 15.63, "magnetic_order": "none", "formation_energy_with_spin_orbit_eV_per_atom": -2.802, "band_gap_with_spin_orbit_eV": 4.0, "least_direct_gap_with_spin_orbit_eV": 4.44, "dimensions_of_bonding": 3, "is_polar": false, "nearest_neighbours_Å": {"Sb–O": 2.0, "Ac–O": 2.43, "Sr–O": 2.52}, "neighbours": {"Sr": "8 O at 2.52 to 3.14 Å [1 more O at 3.56 Å]", "Ac": "6 O (2 at 2.43, 2 at 2.48 and 2 at 2.49 Å) [AcO₆ octahedron, angles 85 to 95°]", "Sb": "6 O (2 at 2.00, 2 at 2.01 and 2 at 2.02 Å) [SbO₆ octahedron]", "O1": "1 Sb at 2.01 Å, 1 Ac at 2.48 Å and 2 Sr at 2.52 and 2.60 Å", "O2": "1 Sb at 2.00 Å, 1 Ac at 2.43 Å and 3 Sr (1 at 2.53, 1 at 2.89 and 1 at 3.02 Å)", "O3": "1 Sb at 2.02 Å, 1 Ac at 2.49 Å and 3 Sr (1 at 2.53, 1 at 2.78 and 1 at 3.14 Å)"}, "shortest_distances_of_other_pairs_Å": {"Sr–Ac": 3.5, "Sr–Sb": 3.53}, "lowest_mixture_of_other_formulas": [{"formula": "Sr6Sb2O11", "space_group": "P1", "share_of_atoms": 0.633, "formation_energy_eV_per_atom": -2.655, "structure_is_by_analogy": true}, {"formula": "Ac3SbO7", "space_group": "Cmcm", "share_of_atoms": 0.367, "formation_energy_eV_per_atom": -3.108, "structure_is_by_analogy": true}], "energy_above_that_mixture_meV_per_atom": 15}, "structure": {"cell": {"a": 5.944, "b": 6.157, "c": 10.367, "beta": 124.53}, "sites": [["Sr", "4e", 0.2612, 0.0469, 0.7469], ["Ac", "2a", 0, 0, 0], ["Sb", "2d", 0.5, 0, 0.5], ["O", "4e", 0.1747, 0.0489, 0.2795], ["O", "4e", 0.2755, 0.6786, 0.0478], ["O", "4e", 0.3937, 0.2318, 0.0652]], "relaxed_in": "r²SCAN", "before_relaxation": {"source": "a calculated one from the Alexandria database", "space_group": "P2_1/c", "cell": {"a": 5.998, "b": 6.199, "c": 10.458, "beta": 124.53}, "sites": [["Sr", "4e", 0.2611, 0.0455, 0.747], ["Ac", "2a", 0, 0, 0], ["Sb", "2d", 0.5, 0, 0.5], ["O", "4e", 0.1737, 0.0477, 0.2779], ["O", "4e", 0.2753, 0.6809, 0.0481], ["O", "4e", 0.3899, 0.2305, 0.064]]}}, "notes_on_the_results": {"notes": ["Through its 8 O, Sr shares faces with 1 Ac and 1 Sb, edges with 4 Sr, 2 Ac and 2 Sb, and corners with 6 Sr, 1 Ac and 1 Sb. Through its 6 O, Ac shares faces with 2 Sr, edges with 4 Sr, and corners with 2 Sr and 6 Sb. Through its 6 O, Sb shares faces with 2 Sr, edges with 4 Sr, and corners with 2 Sr and 6 Ac.", "Learned potentials relaxed some other structures of this formula and put them higher, and DFT didn't calculate them. The nearest is in space group Fm-3m, and is estimated to lie about 135 meV per atom higher.", "The relaxed crystal is itself among the listed phases, one built by analogy with a form of Sr₂LaSbO₆.", "No moments survive from a start with parallel spins.", "The band gap is indirect, from the zone-boundary point k = (0.5, 0, 0) to Γ. The least direct gap lies at Γ. Here k is in the reciprocal axes of the conventional cell."]}, "run_times": {"relaxation_and_ground_state": ["The learned potential PET-MAD, first guess at the structure, which DFT may not use (20 atoms): 12 s on 4 vCPUs (AMD EPYC).", "r²SCAN single point, 2 runs (20 atoms): 20 s (24 k-points) and 92 s (36 k-points, spin-polarised) on 4 vCPUs (Intel Xeon).", "r²SCAN single point (20 atoms, 120 k-points): 36 s on 16 vCPUs (Intel Xeon).", "r²SCAN relaxation (20 atoms, 36 k-points, 7 steps): 57 s on 16 vCPUs (Intel Xeon).", "r²SCAN single point with band energies, 2 runs (20 atoms, 36 k-points): 18 s (bands at 40 k-points) and 26 s (bands at 93 k-points) on 16 vCPUs (Intel Xeon).", "r²SCAN+SOC single point with band energies (20 atoms, 24 k-points, bands at 12 k-points): 71 s on 16 vCPUs (Intel Xeon).", "Together these used 64 vCPU-minutes."]}}